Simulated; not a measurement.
{"formula": "Cs2KAuO2", "space_group": "P4_2/mnm", "property": "electric field gradients and quadrupole couplings", "method": {"name": "r²SCAN+rVV10", "program": "dft", "known_error": "These runs use's own PAW data, which differ from the ground state's."}, "notes": ["The gradients are for atoms at rest. Vzz is the tensor's principal value of largest size. A coupling is the size of eQVzz/h, for the isotope's tabulated quadrupole moment Q (Stone, IAEA, INDC(NDS)-0833, 2021).", "Spin–orbit coupling is left out, which can move the gradients at and beside Au. In our tests it moved some heavy elements' by next to nothing, and Bi's in Bi₂Se₃ by over half.", "The remaining notes are on the crystal's structure and ground state.", "In our tests on compounds of Rh, Ir, Pd, Pt or Au with oxygen or a halogen, the gap in r²SCAN+rVV10 was typically 30 to 50% narrower than HSE06's, which may itself be too wide."], "values": {"sites": {"Cs": {"Vzz_1e21_V_per_m2": -5.0, "asymmetry": 0.0, "isotope": "133Cs", "quadrupole_coupling_size_MHz": 0.415, "highest_NQR_line_MHz": 0.089}, "K": {"Vzz_1e21_V_per_m2": -8.6, "asymmetry": 0.22, "isotope": "39K", "quadrupole_coupling_size_MHz": 12.5, "highest_NQR_line_MHz": 6.32}, "Au": {"Vzz_1e21_V_per_m2": -59.1, "asymmetry": 0.01, "Vzz_axis": "at right angles to c (towards a neighbouring O)", "isotope": "197Au", "quadrupole_coupling_size_MHz": 782, "highest_NQR_line_MHz": 391}, "O": {"Vzz_1e21_V_per_m2": 10.5, "asymmetry": 0.14, "isotope": "17O", "quadrupole_coupling_size_MHz": 6.53, "highest_NQR_line_MHz": 1.95}}}, "structure": {"cell": {"a": 6.37, "c": 7.76}, "sites": [["Cs", "4d", 0, 0.5, 0.25], ["K", "2a", 0, 0, 0], ["Au", "2b", 0, 0, 0.5], ["O", "4f", 0.2776, 0.2776, 0]], "relaxed_in": "r²SCAN+rVV10", "starting_structure": "a calculated one, made by putting other elements into a structure from the Materials Project or the Crystallography Open Database and relaxing it with the learned potential PET-OMat"}, "ground_state": {"method": "r²SCAN+rVV10", "program": "dft", "energy_above_hull_meV_per_atom": 39, "magnetic_order": "none"}, "notes_on_the_results": {"notes": ["Among the atoms of Au, Vzz lies along 2 different directions.", "By Löwdin's projections in the DFT code, Au's d orbitals hold 9.44 electrons, and dxy + dx²−y² − (dxz + dyz)/2 − dz² is +0.42, with z along the axis of Vzz. These counts move charge from anions to cations, so they compare only between sites with like neighbours, and to about 0.03 electron. A positive imbalance makes Vzz more positive, but uneven p orbitals, which aren't counted, often outweigh it.", "The gradient at Au is less sure than the known error says. Those of linear gold(I) were 11 to 38% too small, and those of square-planar gold(III) up to 1.9 mm/s off, most of all where the measured one is near zero."]}, "run_times": {"this_property": ["r²SCAN+rVV10 single point with electric field gradients (12 atoms, 128 k-points): 30 s on 4 vCPUs (Intel Xeon).", "r²SCAN+rVV10 single point (12 atoms, 128 k-points): 32 s on 4 vCPUs (Intel Xeon).", "Together these used 4.1 vCPU-minutes."]}}